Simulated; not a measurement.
{"series": "OH on the dangling bonds in a stack of Al₂O₃ on 4H-SiC(0001)", "what_changes": "the site", "about": "These values are gathered from the members' own records, and the series may have further members that aren't given here. A pair of members is compared in the methods that have both. The methods disagree on it if two put it in opposite orders, each by more than any stated margin, and it's otherwise too close to tell if one is within that margin. Signs are counted likewise. A percentage is null where the mean size is within the margin. Agreement between methods doesn't show that they're right.", "quantities": [{"quantity": "the binding energy against the free atoms or radicals, in eV, with the Fermi level at mid-gap in 4H-SiC", "methods_and_checks": ["Plane-wave PAW DFT, with waves that fade out about a cutoff of 510 eV and end at 561, the one k-point (¼, ¼, ¼) and 0.01 eV of Gaussian smearing. The meta-GGA r²SCAN and the screened hybrid HSE06 each relaxed all the atoms, at a fixed lattice. The learned potential PET-MAD proposed the forms. Each defect is in its lowest held charge, and a group such as OH is whole unless a note says otherwise. A layer's band edges are calculated apart, in the same functional on a k-mesh, and lined up by the potential at its inner atoms. They are the bulk material's, and lack a thin layer's confinement, though a monolayer's are those of the lone sheet. A crystal's have r²SCAN's shift from spin–orbit coupling, which nothing else has, and a glass's lie in the tails of its bands. Against 10 measured activation energies of H₂'s reaction with dangling bonds and of the H's loss, with zero-point terms, HSE06 was 0.35 eV off on average (16% of their size). That missed our marks, but beat predicting no change between like cases. The others' mean misses were: HISS 0.36 eV (17%), r²SCAN 0.39 eV (18%). At the Si and Ge of a channel, its barriers counted from H₂ in the gas were on average 0.33 eV too low (21%), and its energies to free an H atom 0.48 eV too high (18%). Some of the measured barriers count from H₂ dissolved in the oxide, which could move that first error by 0.1 eV (6%) either way. Those are all in Si, SiGe, SiC or SiO₂, and no other material's, passivant's or step's energy was checked. r²SCAN's anharmonic X–H stretches were on average 2.6% from 12 measured ones, some of them on free surfaces. That failed our check, as it did no better between like cases than predicting no change. Against 10 measured levels of dangling bonds at Si and SiC under SiO₂, HSE06 was 0.58 eV off on average (28% of the gap). That failed our check, as it did no better between like cases than predicting no change. On Si its +1/0 levels were on average 0.31 eV too low (28%), and its 0/−1 levels 0.13 eV too high (12%). On SiC those of a C adatom over a second-layer C, which may not be the measured centre, were 2.01 eV too high (62%). On the hollow site, which was tried afterwards, its +1/0 level was 0.43 eV too low (13%), and its 0/−1 level 0.92 eV too high (28%). Against 46 measured levels of main-group defects in bulk crystals, placed in the middle of such stacks' channels, HSE06 gave a value for 43, and was 0.13 eV off on average (7% of the gap). That missed our marks, but beat predicting no change between like cases. Against 24 measured levels of transition metals placed likewise, HSE06 was 0.18 eV off on average (13% of the gap). That passed our check. Against 9 measured levels in insulators, which are less surely assigned, HSE06 gave a value for 7, and was 0.54 eV off on average (8% of the insulator's calculated gap), mostly too low. That missed our marks, but beat predicting no change between like cases. Against 36 measured valence offsets at insulators, HSE06 was 0.73 eV off on average (36% of their size), mostly too low. That missed our marks, but beat predicting no change between like cases. HSE06's isotropic hyperfine couplings were a median of 22% from 9 measured ones. That missed our marks, but beat predicting no change between like cases. For Al₂O₃ on 4H-SiC(0001), the HSE06 barrier for holes from 4H-SiC into amorphous Al₂O₃, at its (0001) face, is 0.25 eV (14%) under one laboratory's measurement. For Al₂O₃ on 4H-SiC(0001), the HSE06 barrier for electrons from 4H-SiC into amorphous Al₂O₃, at its (0001) face, is 0.89 eV (57%) under one laboratory's measurement. On Al₂O₃ on 4H-SiC(0001): The disorder of so small a cell leaves a built-in field of about 0.9 V/nm in the film, in HSE06, which shifts its levels with depth."], "members": [{"member": "a dangling bond on C, backed by three Si, at H172, 1.1 Å into the 4H-SiC from interface 2, the C face, (000-1), of 4H-SiC under Al₂O₃", "note": "At mid-gap HSE06 has the charge −1 when bare, and 0 with the passivant. The stack was built round an H atom at this site, so a larger passivant may have less room than one that was there as the insulator grew. In HSE06 the passivant isn't only a cap, as it also bonds to other atoms: in charge +2, +1 and 0, Al261. Such a charge's energies aren't those of one bond. In HSE06's charge +2 the group has come apart, as H287 has left it. In HSE06's charge +1 the group has come apart, as H287 has left it. With the passivant: In HSE06's charge +2 and +1 every held start rebonded, so that the defect left the site at which it was made, or spread into the glass. A level to a charge that stayed includes that rearrangement, which needn't be undone when the carrier returns.", "HSE06": 2.44, "HISS": 2.68, "r²SCAN": 2.25}, {"member": "a dangling bond on Si, backed by three C, at H151, 0.9 Å into the 4H-SiC from interface 1, the Si face, (0001), of 4H-SiC under Al₂O₃", "note": "At mid-gap HSE06 has the charge +1 when bare, and 0 with the passivant. The stack was built round an H atom at this site, so a larger passivant may have less room than one that was there as the insulator grew. In HSE06 the passivant isn't only a cap, as it also bonds to other atoms: in charge 0, Al264. Such a charge's energies aren't those of one bond.", "HSE06": 4.86, "HISS": 4.96, "r²SCAN": 5.09}, {"member": "a dangling bond on Si, backed by three C, at H158, 0.9 Å into the 4H-SiC from interface 1, the Si face, (0001), of 4H-SiC under Al₂O₃", "note": "At mid-gap HSE06 has the charge +1 when bare, and 0 with the passivant. The stack was built round an H atom at this site, so a larger passivant may have less room than one that was there as the insulator grew.", "HSE06": 5.65, "HISS": 5.73, "r²SCAN": 5.9}], "agreement": {"margin": 0.05, "all methods": {"on_each_member's_sign": {"agree": 3, "disagree": 0}, "on_each_pair's_order": {"agree": 3, "disagree": 0}}, "HISS against HSE06": {"on_each_member's_sign": {"agree": 3, "disagree": 0}, "on_each_pair's_order": {"agree": 3, "disagree": 0}, "mean_difference": 0.14, "mean_absolute_difference_as_percent_of_the_mean_size": 3.2, "mean_absolute_difference_in_changes_between_members_as_percent_of_their_mean_size": 5.0}, "r²SCAN against HSE06": {"on_each_member's_sign": {"agree": 3, "disagree": 0}, "on_each_pair's_order": {"agree": 3, "disagree": 0}, "mean_difference": 0.0967, "mean_absolute_difference_as_percent_of_the_mean_size": 5.2, "mean_absolute_difference_in_changes_between_members_as_percent_of_their_mean_size": 13.7}}}, {"quantity": "the energy that passivation takes up, in eV, with atoms exchanged with their elements and the Fermi level at mid-gap in 4H-SiC", "methods_and_checks": ["Plane-wave PAW DFT, with waves that fade out about a cutoff of 510 eV and end at 561, the one k-point (¼, ¼, ¼) and 0.01 eV of Gaussian smearing. The meta-GGA r²SCAN and the screened hybrid HSE06 each relaxed all the atoms, at a fixed lattice. The learned potential PET-MAD proposed the forms. Each defect is in its lowest held charge, and a group such as OH is whole unless a note says otherwise. A layer's band edges are calculated apart, in the same functional on a k-mesh, and lined up by the potential at its inner atoms. They are the bulk material's, and lack a thin layer's confinement, though a monolayer's are those of the lone sheet. A crystal's have r²SCAN's shift from spin–orbit coupling, which nothing else has, and a glass's lie in the tails of its bands. Against 10 measured activation energies of H₂'s reaction with dangling bonds and of the H's loss, with zero-point terms, HSE06 was 0.35 eV off on average (16% of their size). That missed our marks, but beat predicting no change between like cases. The others' mean misses were: HISS 0.36 eV (17%), r²SCAN 0.39 eV (18%). At the Si and Ge of a channel, its barriers counted from H₂ in the gas were on average 0.33 eV too low (21%), and its energies to free an H atom 0.48 eV too high (18%). Some of the measured barriers count from H₂ dissolved in the oxide, which could move that first error by 0.1 eV (6%) either way. Those are all in Si, SiGe, SiC or SiO₂, and no other material's, passivant's or step's energy was checked. r²SCAN's anharmonic X–H stretches were on average 2.6% from 12 measured ones, some of them on free surfaces. That failed our check, as it did no better between like cases than predicting no change. Against 10 measured levels of dangling bonds at Si and SiC under SiO₂, HSE06 was 0.58 eV off on average (28% of the gap). That failed our check, as it did no better between like cases than predicting no change. On Si its +1/0 levels were on average 0.31 eV too low (28%), and its 0/−1 levels 0.13 eV too high (12%). On SiC those of a C adatom over a second-layer C, which may not be the measured centre, were 2.01 eV too high (62%). On the hollow site, which was tried afterwards, its +1/0 level was 0.43 eV too low (13%), and its 0/−1 level 0.92 eV too high (28%). Against 46 measured levels of main-group defects in bulk crystals, placed in the middle of such stacks' channels, HSE06 gave a value for 43, and was 0.13 eV off on average (7% of the gap). That missed our marks, but beat predicting no change between like cases. Against 24 measured levels of transition metals placed likewise, HSE06 was 0.18 eV off on average (13% of the gap). That passed our check. Against 9 measured levels in insulators, which are less surely assigned, HSE06 gave a value for 7, and was 0.54 eV off on average (8% of the insulator's calculated gap), mostly too low. That missed our marks, but beat predicting no change between like cases. Against 36 measured valence offsets at insulators, HSE06 was 0.73 eV off on average (36% of their size), mostly too low. That missed our marks, but beat predicting no change between like cases. HSE06's isotropic hyperfine couplings were a median of 22% from 9 measured ones. That missed our marks, but beat predicting no change between like cases. For Al₂O₃ on 4H-SiC(0001), the HSE06 barrier for holes from 4H-SiC into amorphous Al₂O₃, at its (0001) face, is 0.25 eV (14%) under one laboratory's measurement. For Al₂O₃ on 4H-SiC(0001), the HSE06 barrier for electrons from 4H-SiC into amorphous Al₂O₃, at its (0001) face, is 0.89 eV (57%) under one laboratory's measurement. On Al₂O₃ on 4H-SiC(0001): The disorder of so small a cell leaves a built-in field of about 0.9 V/nm in the film, in HSE06, which shifts its levels with depth."], "members": [{"member": "a dangling bond on C, backed by three Si, at H172, 1.1 Å into the 4H-SiC from interface 2, the C face, (000-1), of 4H-SiC under Al₂O₃", "note": "At mid-gap HSE06 has the charge −1 when bare, and 0 with the passivant. The stack was built round an H atom at this site, so a larger passivant may have less room than one that was there as the insulator grew. In HSE06 the passivant isn't only a cap, as it also bonds to other atoms: in charge +2, +1 and 0, Al261. Such a charge's energies aren't those of one bond. In HSE06's charge +2 the group has come apart, as H287 has left it. In HSE06's charge +1 the group has come apart, as H287 has left it. With the passivant: In HSE06's charge +2 and +1 every held start rebonded, so that the defect left the site at which it was made, or spread into the glass. A level to a charge that stayed includes that rearrangement, which needn't be undone when the carrier returns.", "HSE06": -2.05, "HISS": -2.45, "r²SCAN": -1.8}, {"member": "a dangling bond on Si, backed by three C, at H151, 0.9 Å into the 4H-SiC from interface 1, the Si face, (0001), of 4H-SiC under Al₂O₃", "note": "At mid-gap HSE06 has the charge +1 when bare, and 0 with the passivant. The stack was built round an H atom at this site, so a larger passivant may have less room than one that was there as the insulator grew. In HSE06 the passivant isn't only a cap, as it also bonds to other atoms: in charge 0, Al264. Such a charge's energies aren't those of one bond.", "HSE06": -4.47, "HISS": -4.73, "r²SCAN": -4.64}, {"member": "a dangling bond on Si, backed by three C, at H158, 0.9 Å into the 4H-SiC from interface 1, the Si face, (0001), of 4H-SiC under Al₂O₃", "note": "At mid-gap HSE06 has the charge +1 when bare, and 0 with the passivant. The stack was built round an H atom at this site, so a larger passivant may have less room than one that was there as the insulator grew.", "HSE06": -5.27, "HISS": -5.5, "r²SCAN": -5.45}], "agreement": {"margin": 0.05, "all methods": {"on_each_member's_sign": {"agree": 3, "disagree": 0}, "on_each_pair's_order": {"agree": 3, "disagree": 0}}, "HISS against HSE06": {"on_each_member's_sign": {"agree": 3, "disagree": 0}, "on_each_pair's_order": {"agree": 3, "disagree": 0}, "mean_difference": -0.297, "mean_absolute_difference_as_percent_of_the_mean_size": 7.5, "mean_absolute_difference_in_changes_between_members_as_percent_of_their_mean_size": 5.3}, "r²SCAN against HSE06": {"on_each_member's_sign": {"agree": 3, "disagree": 0}, "on_each_pair's_order": {"agree": 3, "disagree": 0}, "mean_difference": -0.0333, "mean_absolute_difference_as_percent_of_the_mean_size": 5.1, "mean_absolute_difference_in_changes_between_members_as_percent_of_their_mean_size": 13.4}}}]}